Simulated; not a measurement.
{"formula": "AgMnF5", "space_group": "P-1", "property": "orbital make-up of the electronic states", "method": {"name": "r²SCAN+U (U = 1.7 eV on Mn), with Löwdin's projections of the states", "program": "our DFT code", "known_error": "In our tests on eleven compounds of Cr to Ni, VASP's U, which acts on other orbitals than our DFT code's, gave the d states 1 to 9 points more of the valence edge, in one made the lowest empty state another band's, and moved the d states' centre up by up to 0.4 eV and the anion's p down by up to 0.6 in the five where those were compared, while another choice of orbitals often changes a share by 10 to 60% of itself."}, "notes": ["Our DFT code projects the states on free atoms' orbitals, made orthogonal by Löwdin's method, and our own script averages over energy, so counts and shares are approximate.", "A shell's centre is the mean energy of the middle 80% of its filled states, over all its element's atoms, and its marks are the means around their 10% and 90% points. Its count includes its share of the bonds, so a formally empty shell has one too.", "What a shell has below the lowest energy that is counted, as in the 2s bands of N, O and F, is left out, so its count can be short.", "Energies are from the Fermi level, and states are counted down to −12 eV. A shell may have gaps between its marks, so its centre is a mean and needn't be a level. Weight in a distant band can pull a mark far out, and the centre too.", "The U lowers the filled states of the shell that it acts on and raises the empty ones, so these figures depend on its size.", "Densities of states are of both spins, and are converged to about 5%, except beside narrow peaks and in dips. Those at the Fermi level are averaged over about 0.1 eV, so beside a steep edge they take in its tail.", "The rest of the states lies in shells that aren't named, such as most elements' outer s, or in no orbital, as between the atoms. Most metals' empty p shells aren't projected on, so their neighbours' counts and shares take in part of that weight.", "The remaining notes are on the crystal's structure and ground state.", "r²SCAN+U can choose the wrong magnetic order, or give one to a crystal that really has none."], "caution": "The crystal's structure or ground state is in some doubt; see the notes after the results.", "structure": {"cell": {"a": 5.319, "b": 5.44, "c": 7.556, "alpha": 97.35, "beta": 107.88, "gamma": 107.09}, "sites": [["Ag", "2i", 0.2445, 0.4941, 0.7475], ["Mn", "1a", 0, 0, 0], ["Mn", "1f", 0.5, 0, 0.5], ["F", "2i", 0.1786, 0.8254, 0.889], ["F", "2i", 0.2287, -0.003, 0.2388], ["F", "2i", 0.2548, 0.3175, 0.011], ["F", "2i", 0.2568, 0.671, 0.4911], ["F", "2i", 0.3149, 0.158, 0.6196]], "relaxed_in": "r²SCAN+U (U = 1.7 eV on Mn)", "starting_structure": "a calculated one from the Alexandria database"}, "values": {"filled_shells": {"Ag 4d": {"electrons_per_atom": 9.5, "centre_eV": -1.89, "lower_mark_eV": -4.4, "upper_mark_eV": -0.8}, "Mn 3d": {"electrons_per_atom": 4.7, "centre_eV": -4.52, "lower_mark_eV": -6.6, "upper_mark_eV": -1.5}, "F 2p": {"electrons_per_atom": 5.6, "centre_eV": -4.1, "lower_mark_eV": -6.2, "upper_mark_eV": -2.2}}, "states_at_the_fermi_level_per_eV_per_atom": 0.21, "mean_states_per_eV_per_atom_in_ranges_from_the_fermi_level": {"−1.5 to 0 eV": 0.46, "−0.3 to 0 eV": 0.22, "0 to 0.3 eV": 0.23, "0 to 1.5 eV": 0.079}, "shares_at_the_fermi_level_percent": {"Ag 4d": 60, "F 2p": 26, "Mn 3d": 10, "the rest": 3}, "states_at_the_fermi_level_per_eV_per_atom_of_its_element": {"Ag 4d": 0.91, "Mn 3d": 0.16, "F 2p": 0.078}}, "ground_state": {"method": "r²SCAN+U", "program": "our DFT code", "energy_above_hull_meV_per_atom": 1, "magnetic_order": "ferrimagnetic"}, "notes_on_the_results": {"notes": ["Within 1.5 eV of the Fermi level the density of states, per eV and atom and averaged over about 0.1 eV, is highest (1.32) at the lower end of that range. Unaveraged, it is under 0.002, as in a gap or a very light band, from about +0.37 to +1.07 eV.", "The remaining notes are on the crystal's structure and ground state.", "The electrons with a U may settle in several states, and this is the lowest that a search found in this cell.", "The crystal comes out as a metal with its U, which suits insulators: a U favours moments, and an order of charges or orbitals that would open a gap can be missed."]}, "run_times": {"this_property": ["Our DFT code, r²SCAN+U single point with density of states (14 atoms, 280 k-points, 1,820-point k-mesh for the density of states, spin-polarised): 3.3 min on 16 vCPUs (AMD EPYC)."]}}